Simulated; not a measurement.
{"series": "Wet etching by HCl, with 3 further water molecules: Cd(OH)(H₂O)₂ bound to a chalcogen", "what_changes": "the group that leaves", "about": "These values are gathered from the members' own records, and the series may have further members that aren't given here. A pair of members is compared in the methods that have both. The methods disagree on it if two put it in opposite orders, each by more than any stated margin, and it's otherwise too close to tell if one is within that margin. Signs are counted likewise. A percentage is null where the mean size is within the margin. Agreement between methods doesn't show that they're right.", "quantities": [{"quantity": "the free-energy barrier at 25 °C, in kJ/mol, as the largest rise from the separate reactants, their complex or an intermediate", "methods_and_checks": ["Each cluster is a free molecule, whose name gives the bond that breaks after a dash, or as atoms 1 and 2 of its SMILES, and one step's rate isn't a film's etch rate. The functionals' values are def2-TZVPD single points by PySCF 2.15.1, in SMD water unless another continuum is named, on B3LYP-D4's structures, which a learned potential proposed, and with B3LYP-D4's vibrations. Any CCSD(T) is Psi4 1.11's DLPNO, with MP2's correction to the basis limit and ωB97M-V's solvation. The separate reactants are the cluster alone, and the etchant with its waters, each at 1 mol/L but for water, which is pure. Every method's barrier is along the path whose top is the lowest found by ωB97M-V, though it may start from a minimum beside that path, and every method's highest free energy is on that same path, which needn't be the lowest by the other methods. These calculations missed their check against measurements. ωB97M-V's barriers are 13 kJ/mol (17%) off on average for molecules in water, and order 49 of 53 clearly different pairs rightly, but its differences are about as far off as the measured ones are large. Against films' etch rates it's 27 kJ/mol (30%) off for Si, Ge and their compounds, and 44 (54%) too low for metals' oxides. It orders only 24 of 35 clear pairs of films rightly, and wrongly makes nitride faster than silica in dilute HF, and Ge slower than Si in H₂O₂.", "A metal starts with at most four neighbours here, fewer than it has in many solids, and so may react far more easily than its film. Its levels include its uptake of water, which is taken to be fast, so they aren't like for like with a nonmetal's. It can take up only the case's own few waters, which it shares with any second metal, so it may still have too few.", "The etchant's parts start together, and the cost of bringing them together from a dilute bath is left out."], "members": [{"member": "Cd(OH)(H₂O)₂–SH", "note": "Binding first. Its zero leaves out the coming together of Cl⁻ and H₃O⁺ from a dilute bath, whose free energy is +22 kJ/mol by ωB97M-V at 1 mol/L, from three waters round each.", "ωB97M-V": 58.1, "PBE0-D3(BJ)": 67.4, "r²SCAN-D4": 58.3, "LC-ωPBE-D3(BJ)": 60.6, "ωB97M-V in C-PCM": 54.1}, {"member": "Cd(OH)(H₂O)₂–SeH", "note": "Binding first. Its zero leaves out the coming together of Cl⁻ and H₃O⁺ from a dilute bath, whose free energy is +22 kJ/mol by ωB97M-V at 1 mol/L, from three waters round each.", "ωB97M-V": 47.8, "PBE0-D3(BJ)": 58.9, "r²SCAN-D4": 50.3, "LC-ωPBE-D3(BJ)": 49.1, "ωB97M-V in C-PCM": 48.4}, {"member": "Cd(OH)(H₂O)₂–TeH", "note": "Binding first. Its zero leaves out the coming together of Cl⁻ and H₃O⁺ from a dilute bath, whose free energy is +22 kJ/mol by ωB97M-V at 1 mol/L, from three waters round each. Its record lists a doubt.", "ωB97M-V": 57.0, "PBE0-D3(BJ)": 66.0, "r²SCAN-D4": 59.8, "LC-ωPBE-D3(BJ)": 56.2, "ωB97M-V in C-PCM": 61.8}], "agreement": {"margin": 4.0, "all methods": {"on_each_member's_sign": {"agree": 3, "disagree": 0}, "on_each_pair's_order": {"agree": 2, "disagree": 1}}, "PBE0-D3(BJ) against ωB97M-V": {"on_each_member's_sign": {"agree": 3, "disagree": 0}, "on_each_pair's_order": {"agree": 2, "disagree": 0, "too_close_to_tell": 1}, "mean_difference": 9.8, "mean_absolute_difference_as_percent_of_the_mean_size": 18.0, "mean_absolute_difference_in_changes_between_members_as_percent_of_their_mean_size": 20.4}, "r²SCAN-D4 against ωB97M-V": {"on_each_member's_sign": {"agree": 3, "disagree": 0}, "on_each_pair's_order": {"agree": 2, "disagree": 0, "too_close_to_tell": 1}, "mean_difference": 1.83, "mean_absolute_difference_as_percent_of_the_mean_size": 3.4, "mean_absolute_difference_in_changes_between_members_as_percent_of_their_mean_size": 25.2}, "LC-ωPBE-D3(BJ) against ωB97M-V": {"on_each_member's_sign": {"agree": 3, "disagree": 0}, "on_each_pair's_order": {"agree": 2, "disagree": 0, "too_close_to_tell": 1}, "mean_difference": 1.0, "mean_absolute_difference_as_percent_of_the_mean_size": 2.8, "mean_absolute_difference_in_changes_between_members_as_percent_of_their_mean_size": 32.0}, "ωB97M-V in C-PCM against ωB97M-V": {"on_each_member's_sign": {"agree": 3, "disagree": 0}, "on_each_pair's_order": {"agree": 2, "disagree": 0, "too_close_to_tell": 1}, "mean_difference": 0.467, "mean_absolute_difference_as_percent_of_the_mean_size": 5.8, "mean_absolute_difference_in_changes_between_members_as_percent_of_their_mean_size": 85.4}}}, {"quantity": "the path's highest free energy above the separate reactants at 25 °C, in kJ/mol", "methods_and_checks": ["Each cluster is a free molecule, whose name gives the bond that breaks after a dash, or as atoms 1 and 2 of its SMILES, and one step's rate isn't a film's etch rate. The functionals' values are def2-TZVPD single points by PySCF 2.15.1, in SMD water unless another continuum is named, on B3LYP-D4's structures, which a learned potential proposed, and with B3LYP-D4's vibrations. Any CCSD(T) is Psi4 1.11's DLPNO, with MP2's correction to the basis limit and ωB97M-V's solvation. The separate reactants are the cluster alone, and the etchant with its waters, each at 1 mol/L but for water, which is pure. Every method's barrier is along the path whose top is the lowest found by ωB97M-V, though it may start from a minimum beside that path, and every method's highest free energy is on that same path, which needn't be the lowest by the other methods. These calculations missed their check against measurements. ωB97M-V's barriers are 13 kJ/mol (17%) off on average for molecules in water, and order 49 of 53 clearly different pairs rightly, but its differences are about as far off as the measured ones are large. Against films' etch rates it's 27 kJ/mol (30%) off for Si, Ge and their compounds, and 44 (54%) too low for metals' oxides. It orders only 24 of 35 clear pairs of films rightly, and wrongly makes nitride faster than silica in dilute HF, and Ge slower than Si in H₂O₂.", "A metal starts with at most four neighbours here, fewer than it has in many solids, and so may react far more easily than its film. Its levels include its uptake of water, which is taken to be fast, so they aren't like for like with a nonmetal's. It can take up only the case's own few waters, which it shares with any second metal, so it may still have too few.", "The etchant's parts start together, and the cost of bringing them together from a dilute bath is left out."], "members": [{"member": "Cd(OH)(H₂O)₂–SH", "ωB97M-V": -31.7, "PBE0-D3(BJ)": -22.3, "r²SCAN-D4": -25.9, "LC-ωPBE-D3(BJ)": -24.8, "ωB97M-V in C-PCM": -47.3}, {"member": "Cd(OH)(H₂O)₂–SeH", "ωB97M-V": -42.6, "PBE0-D3(BJ)": -31.4, "r²SCAN-D4": -34.4, "LC-ωPBE-D3(BJ)": -36.2, "ωB97M-V in C-PCM": -53.1}, {"member": "Cd(OH)(H₂O)₂–TeH", "ωB97M-V": -33.4, "PBE0-D3(BJ)": -24.4, "r²SCAN-D4": -24.5, "LC-ωPBE-D3(BJ)": -29.4, "ωB97M-V in C-PCM": -39.3}], "agreement": {"margin": 4.0, "all methods": {"on_each_member's_sign": {"agree": 3, "disagree": 0}, "on_each_pair's_order": {"agree": 2, "disagree": 1}}, "PBE0-D3(BJ) against ωB97M-V": {"on_each_member's_sign": {"agree": 3, "disagree": 0}, "on_each_pair's_order": {"agree": 2, "disagree": 0, "too_close_to_tell": 1}, "mean_difference": 9.87, "mean_absolute_difference_as_percent_of_the_mean_size": 27.5, "mean_absolute_difference_in_changes_between_members_as_percent_of_their_mean_size": 20.2}, "r²SCAN-D4 against ωB97M-V": {"on_each_member's_sign": {"agree": 3, "disagree": 0}, "on_each_pair's_order": {"agree": 2, "disagree": 0, "too_close_to_tell": 1}, "mean_difference": 7.63, "mean_absolute_difference_as_percent_of_the_mean_size": 21.3, "mean_absolute_difference_in_changes_between_members_as_percent_of_their_mean_size": 28.4}, "LC-ωPBE-D3(BJ) against ωB97M-V": {"on_each_member's_sign": {"agree": 3, "disagree": 0}, "on_each_pair's_order": {"agree": 2, "disagree": 0, "too_close_to_tell": 1}, "mean_difference": 5.77, "mean_absolute_difference_as_percent_of_the_mean_size": 16.1, "mean_absolute_difference_in_changes_between_members_as_percent_of_their_mean_size": 26.6}, "ωB97M-V in C-PCM against ωB97M-V": {"on_each_member's_sign": {"agree": 3, "disagree": 0}, "on_each_pair's_order": {"agree": 2, "disagree": 0, "too_close_to_tell": 1}, "mean_difference": -10.7, "mean_absolute_difference_as_percent_of_the_mean_size": 29.7, "mean_absolute_difference_in_changes_between_members_as_percent_of_their_mean_size": 89.0}}}, {"quantity": "the free energy of the whole reaction with the neutral reagent, between separate molecules with no explicit water at 25 °C, in kJ/mol", "methods_and_checks": ["Each cluster is a free molecule, whose name gives the bond that breaks after a dash, or as atoms 1 and 2 of its SMILES, and one step's rate isn't a film's etch rate. The functionals' values are def2-TZVPD single points by PySCF 2.15.1, in SMD water unless another continuum is named, on B3LYP-D4's structures, which a learned potential proposed, and with B3LYP-D4's vibrations. Any CCSD(T) is Psi4 1.11's DLPNO, with MP2's correction to the basis limit and ωB97M-V's solvation. The separate reactants are the cluster alone, and the etchant with its waters, each at 1 mol/L but for water, which is pure.", "Against eight measured equilibria, ωB97M-V's net reactions are 28 kJ/mol (109%) too favourable for the four in which HF replaces a borate's OH, and 6 (47%) off on average for the rest."], "members": [{"member": "Cd(OH)(H₂O)₂–SH", "ωB97M-V": -46.6, "PBE0-D3(BJ)": -42.0, "r²SCAN-D4": -43.5, "LC-ωPBE-D3(BJ)": -46.0, "CCSD(T)": -45.4, "ωB97M-V in C-PCM": -44.9}, {"member": "Cd(OH)(H₂O)₂–SeH", "ωB97M-V": -28.9, "PBE0-D3(BJ)": -23.4, "r²SCAN-D4": -26.6, "LC-ωPBE-D3(BJ)": -27.0, "CCSD(T)": -26.8, "ωB97M-V in C-PCM": -25.1}, {"member": "Cd(OH)(H₂O)₂–TeH", "ωB97M-V": -15.3, "PBE0-D3(BJ)": -7.9, "r²SCAN-D4": -12.5, "LC-ωPBE-D3(BJ)": -13.1, "CCSD(T)": -12.7, "ωB97M-V in C-PCM": -9.5}], "agreement": {"margin": 4.0, "all methods": {"on_each_member's_sign": {"agree": 3, "disagree": 0}, "on_each_pair's_order": {"agree": 3, "disagree": 0}}, "PBE0-D3(BJ) against ωB97M-V": {"on_each_member's_sign": {"agree": 3, "disagree": 0}, "on_each_pair's_order": {"agree": 3, "disagree": 0}, "mean_difference": 5.83, "mean_absolute_difference_as_percent_of_the_mean_size": 19.3, "mean_absolute_difference_in_changes_between_members_as_percent_of_their_mean_size": 8.9}, "r²SCAN-D4 against ωB97M-V": {"on_each_member's_sign": {"agree": 3, "disagree": 0}, "on_each_pair's_order": {"agree": 3, "disagree": 0}, "mean_difference": 2.73, "mean_absolute_difference_as_percent_of_the_mean_size": 9.0, "mean_absolute_difference_in_changes_between_members_as_percent_of_their_mean_size": 2.6}, "LC-ωPBE-D3(BJ) against ωB97M-V": {"on_each_member's_sign": {"agree": 3, "disagree": 0}, "on_each_pair's_order": {"agree": 3, "disagree": 0}, "mean_difference": 1.57, "mean_absolute_difference_as_percent_of_the_mean_size": 5.2, "mean_absolute_difference_in_changes_between_members_as_percent_of_their_mean_size": 5.1}, "CCSD(T) against ωB97M-V": {"on_each_member's_sign": {"agree": 3, "disagree": 0}, "on_each_pair's_order": {"agree": 3, "disagree": 0}, "mean_difference": 1.97, "mean_absolute_difference_as_percent_of_the_mean_size": 6.5, "mean_absolute_difference_in_changes_between_members_as_percent_of_their_mean_size": 4.5}, "ωB97M-V in C-PCM against ωB97M-V": {"on_each_member's_sign": {"agree": 3, "disagree": 0}, "on_each_pair's_order": {"agree": 3, "disagree": 0}, "mean_difference": 3.77, "mean_absolute_difference_as_percent_of_the_mean_size": 12.4, "mean_absolute_difference_in_changes_between_members_as_percent_of_their_mean_size": 13.1}}}]}